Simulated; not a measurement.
{"material": "amorphous TaYO₄ on GaN", "family": "amorphous insulators on GaN and silicon carbide", "design": {"channel": "GaN", "host": "Y", "guest": "Ta", "share": 0.5, "nitrogen": 0}, "what": "one periodic stack of amorphous TaYO₄ and GaN(0001), with two interfaces", "formula": "Ga120Ta17Y17H18N120O77", "method": "Quenched from the melt with the learned potential PET-MAD, and partly relaxed in r²SCAN with the channel's inner planes held. The barriers use this stack's line-up, HSE06 edges for the channel, and dielectric-dependent PBE0 edges for the vibrating glass. The channel is two mirrored halves, whose backs are capped with hydrogen and face each other across a gap.", "check_against_measurements": {"summary": "Barriers for holes were compared with 18 photoemission values from three groups, mostly of simple oxides on GaN. A change of insulator within one group's values was 0.63 eV off, against 1.03 eV for predicting no change, but among the metal oxides alone it was hardly better than predicting no change. Barriers for electrons failed the same check (1.6 eV off, no better than no change), and oxynitrides, the interface's own dipole and the other properties are unchecked.", "properties": {"barrier for holes": {"bar": "missed, with an error in a change of 0.63 eV, where 0.5 was allowed and predicting no change gives 1.03", "least_change_taken_as_resolved": "0.65 eV"}}, "failed": {"barrier for electrons": "an error in a change of 1.63 eV, against a bar of 0.50 and 1.60 for predicting no change"}}, "known_limit": "Against 12 measured cases on GaN and SiC, ten of this method's conduction edges were within about 0.8 eV, as often high as low. MgO's was about 3 eV too low, and that of an oxide of Al and Ti 1.5 eV too high. So a change in the barrier for electrons between insulators was no better than predicting none.", "caveats": ["By our own rule, a cell is partly crystallised if its cations' strongest Bragg peak is over half a perfect crystal's. Glassy ones have 0.15 to 0.4 of it, and some lie between.", "The hybrid's gaps of these glasses can miss those of real films by about 2 eV either way. Silica's is 9.9 eV against a measured 8.9 (Afanas'ev and Stesmans, 2000), and MgO's barriers on GaN are 2.3 eV for holes and 0.1 for electrons, against a measured 1.2 and 2.8 (Supardan and colleagues, 2019)."], "against_photoemission": "This very pair wasn't compared. In the check's Ta₂O₅ on GaN, the insulator's conduction edge over the channel's valence edge is 0.78 eV above one group's measured value, and the barrier for holes is 0.44 eV above one group's measured value. This design may miss by another amount.", "quench_ps": 14.1, "partly_crystallised": false, "strongest_bragg_peak_of_the_cations": 0.284, "barriers_ev": {"electrons": 1.535, "holes": 1.243}, "r2scan_gap_at_one_k_point_ev": 2.147, "largest_force_left_ev_angstrom": 0.097, "structure_from_learned_potential": {"lattice_angstrom": [[9.567, 5.524, 0.0], [-9.567, 5.524, 0.0], [0.0, 0.0, 44.833]], "sites_fractional": [["Ga", 0.9882, 0.4923, 0.6303], ["Ga", 0.1633, 0.8312, 0.6248], ["Ga", 0.9946, 0.9962, 0.6222], ["Ga", 0.1673, 0.3334, 0.6264], ["Ga", 0.3304, 0.6631, 0.6283], ["Ga", 0.3298, 0.1641, 0.624], ["Ga", 0.4964, 0.4963, 0.6243], ["Ga", 0.6641, 0.8299, 0.6256], ["Ga", 0.4966, 0.9951, 0.6263], ["Ga", 0.661, 0.3308, 0.6246], ["Ga", 0.832, 0.6653, 0.6227], ["Ga", 0.8308, 0.1641, 0.6247], ["N", 0.1591, 0.66, 0.6141], ["N", 0.3306, 0.9965, 0.6116], ["N", 0.1632, 0.1649, 0.6109], ["N", 0.3315, 0.4996, 0.6116], ["N", 0.4963, 0.828, 0.6119], ["N", 0.495, 0.3305, 0.6106], ["N", 0.6642, 0.6638, 0.6109], ["N", 0.8276, 0.996, 0.6103], ["N", 0.6625, 0.1635, 0.6117], ["N", 0.8303, 0.4975, 0.6114], ["N", 0.9991, 0.831, 0.61], ["N", 0.9988, 0.334, 0.6127], ["Ga", 0.1654, 0.6646, 0.5693], ["Ga", 0.3333, 0.9994, 0.5678], ["Ga", 0.1667, 0.1674, 0.5675], ["Ga", 0.333, 0.5005, 0.5681], ["Ga", 0.4992, 0.8322, 0.5684], ["Ga", 0.4998, 0.3334, 0.5673], ["Ga", 0.6662, 0.6666, 0.5674], ["Ga", 0.8319, 0.9993, 0.5672], ["Ga", 0.6659, 0.1658, 0.568], ["Ga", 0.8341, 0.4994, 0.5679], ["Ga", 0.0004, 0.833, 0.5668], ["Ga", 0.0003, 0.3343, 0.5687], ["N", 0.0, 0.5, 0.5536], ["N", 0.1667, 0.8333, 0.5536], ["N", 0.0, 0.0, 0.5536], ["N", 0.1667, 0.3333, 0.5536], ["N", 0.3333, 0.6667, 0.5536], ["N", 0.3333, 0.1667, 0.5536], ["N", 0.5, 0.5, 0.5536], ["N", 0.6667, 0.8333, 0.5536], ["N", 0.5, 0.0, 0.5536], ["N", 0.6667, 0.3333, 0.5536], ["N", 0.8333, 0.6667, 0.5536], ["N", 0.8333, 0.1667, 0.5536], ["Ga", 0.0, 0.5, 0.51], ["Ga", 0.1667, 0.8333, 0.51], ["Ga", 0.0, 0.0, 0.51], ["Ga", 0.1667, 0.3333, 0.51], ["Ga", 0.3333, 0.6667, 0.51], ["Ga", 0.3333, 0.1667, 0.51], ["Ga", 0.5, 0.5, 0.51], ["Ga", 0.6667, 0.8333, 0.51], ["Ga", 0.5, 0.0, 0.51], ["Ga", 0.6667, 0.3333, 0.51], ["Ga", 0.8333, 0.6667, 0.51], ["Ga", 0.8333, 0.1667, 0.51], ["N", 0.1667, 0.6667, 0.4957], ["N", 0.3333, 1.0, 0.4957], ["N", 0.1667, 0.1667, 0.4957], ["N", 0.3333, 0.5, 0.4957], ["N", 0.5, 0.8333, 0.4957], ["N", 0.5, 0.3333, 0.4957], ["N", 0.6667, 0.6667, 0.4957], ["N", 0.8333, 1.0, 0.4957], ["N", 0.6667, 0.1667, 0.4957], ["N", 0.8333, 0.5, 0.4957], ["N", 0.0, 0.8333, 0.4957], ["N", 1.0, 0.3333, 0.4957], ["Ga", 0.1667, 0.6667, 0.452], ["Ga", 0.3333, 1.0, 0.452], ["Ga", 0.1667, 0.1667, 0.452], ["Ga", 0.3333, 0.5, 0.452], ["Ga", 0.5, 0.8333, 0.452], ["Ga", 0.5, 0.3333, 0.452], ["Ga", 0.6667, 0.6667, 0.452], ["Ga", 0.8333, 1.0, 0.452], ["Ga", 0.6667, 0.1667, 0.452], ["Ga", 0.8333, 0.5, 0.452], ["Ga", 0.0, 0.8333, 0.452], ["Ga", 1.0, 0.3333, 0.452], ["N", 0.0, 0.5, 0.4378], ["N", 0.1667, 0.8333, 0.4378], ["N", 0.0, 0.0, 0.4378], ["N", 0.1667, 0.3333, 0.4378], ["N", 0.3333, 0.6667, 0.4378], ["N", 0.3333, 0.1667, 0.4378], ["N", 0.5, 0.5, 0.4378], ["N", 0.6667, 0.8333, 0.4378], ["N", 0.5, 0.0, 0.4378], ["N", 0.6667, 0.3333, 0.4378], ["N", 0.8333, 0.6667, 0.4378], ["N", 0.8333, 0.1667, 0.4378], ["Ga", 0.0, 0.5, 0.3941], ["Ga", 0.1667, 0.8333, 0.3941], ["Ga", 0.0, 0.0, 0.3941], ["Ga", 0.1667, 0.3333, 0.3941], ["Ga", 0.3333, 0.6667, 0.3941], ["Ga", 0.3333, 0.1667, 0.3941], ["Ga", 0.5, 0.5, 0.3941], ["Ga", 0.6667, 0.8333, 0.3941], ["Ga", 0.5, 0.0, 0.3941], ["Ga", 0.6667, 0.3333, 0.3941], ["Ga", 0.8333, 0.6667, 0.3941], ["Ga", 0.8333, 0.1667, 0.3941], ["N", 0.1667, 0.6667, 0.3798], ["N", 0.3333, 1.0, 0.3798], ["N", 0.1667, 0.1667, 0.3798], ["N", 0.3333, 0.5, 0.3798], ["N", 0.5, 0.8333, 0.3798], ["N", 0.5, 0.3333, 0.3798], ["N", 0.6667, 0.6667, 0.3798], ["N", 0.8333, 1.0, 0.3798], ["N", 0.6667, 0.1667, 0.3798], ["N", 0.8333, 0.5, 0.3798], ["N", 0.0, 0.8333, 0.3798], ["N", 1.0, 0.3333, 0.3798], ["H", 0.3333, 1.0, 0.3571], ["H", 0.1667, 0.1667, 0.3571], ["H", 0.3333, 0.5, 0.3571], ["H", 0.5, 0.8333, 0.3571], ["H", 0.6667, 0.6667, 0.3571], ["H", 0.6667, 0.1667, 0.3571], ["H", 0.8333, 0.5, 0.3571], ["H", 0.0, 0.8333, 0.3571], ["H", 1.0, 0.3333, 0.3571], ["Ga", 0.9974, 0.4992, 0.0018], ["Ga", 0.1612, 0.8331, 0.9991], ["Ga", 0.9975, 0.9985, 0.9998], ["Ga", 0.1648, 0.333, 0.0008], ["Ga", 0.3299, 0.6686, 0.0005], ["Ga", 0.3294, 0.1653, 0.9991], ["Ga", 0.4975, 0.5007, 0.9989], ["Ga", 0.6649, 0.8338, 0.0015], ["Ga", 0.5013, 0.0031, 0.9993], ["Ga", 0.6643, 0.3286, 0.9988], ["Ga", 0.8289, 0.6634, 0.9978], ["Ga", 0.8332, 0.1665, 0.0013], ["N", 0.1628, 0.668, 0.0147], ["N", 0.3319, 0.0002, 0.0134], ["N", 0.1636, 0.1653, 0.0143], ["N", 0.3312, 0.5002, 0.0141], ["N", 0.4984, 0.8358, 0.0144], ["N", 0.4979, 0.3321, 0.0129], ["N", 0.6642, 0.6655, 0.0139], ["N", 0.8338, 0.0004, 0.0151], ["N", 0.6663, 0.1665, 0.0146], ["N", 0.8278, 0.4971, 0.0138], ["N", 0.9938, 0.831, 0.0137], ["N", 0.9999, 0.3326, 0.0154], ["Ga", 0.1664, 0.6674, 0.0579], ["Ga", 0.3332, 0.0001, 0.0572], ["Ga", 0.1662, 0.1662, 0.0578], ["Ga", 0.3334, 0.5, 0.0577], ["Ga", 0.4999, 0.8341, 0.0578], ["Ga", 0.4999, 0.3331, 0.057], ["Ga", 0.6667, 0.6662, 0.0574], ["Ga", 0.8339, 0.0002, 0.0582], ["Ga", 0.6666, 0.1669, 0.0579], ["Ga", 0.8322, 0.4998, 0.0574], ["Ga", 0.9989, 0.8328, 0.0573], ["Ga", 0.0003, 0.3332, 0.0584], ["N", 0.0, 0.5, 0.0722], ["N", 0.1667, 0.8333, 0.0722], ["N", 0.0, 0.0, 0.0722], ["N", 0.1667, 0.3333, 0.0722], ["N", 0.3333, 0.6667, 0.0722], ["N", 0.3333, 0.1667, 0.0722], ["N", 0.5, 0.5, 0.0722], ["N", 0.6667, 0.8333, 0.0722], ["N", 0.5, 0.0, 0.0722], ["N", 0.6667, 0.3333, 0.0722], ["N", 0.8333, 0.6667, 0.0722], ["N", 0.8333, 0.1667, 0.0722], ["Ga", 0.0, 0.5, 0.1159], ["Ga", 0.1667, 0.8333, 0.1159], ["Ga", 0.0, 0.0, 0.1159], ["Ga", 0.1667, 0.3333, 0.1159], ["Ga", 0.3333, 0.6667, 0.1159], ["Ga", 0.3333, 0.1667, 0.1159], ["Ga", 0.5, 0.5, 0.1159], ["Ga", 0.6667, 0.8333, 0.1159], ["Ga", 0.5, 0.0, 0.1159], ["Ga", 0.6667, 0.3333, 0.1159], ["Ga", 0.8333, 0.6667, 0.1159], ["Ga", 0.8333, 0.1667, 0.1159], ["N", 0.1667, 0.6667, 0.1301], ["N", 0.3333, 1.0, 0.1301], ["N", 0.1667, 0.1667, 0.1301], ["N", 0.3333, 0.5, 0.1301], ["N", 0.5, 0.8333, 0.1301], ["N", 0.5, 0.3333, 0.1301], ["N", 0.6667, 0.6667, 0.1301], ["N", 0.8333, 1.0, 0.1301], ["N", 0.6667, 0.1667, 0.1301], ["N", 0.8333, 0.5, 0.1301], ["N", 0.0, 0.8333, 0.1301], ["N", 1.0, 0.3333, 0.1301], ["Ga", 0.1667, 0.6667, 0.1738], ["Ga", 0.3333, 1.0, 0.1738], ["Ga", 0.1667, 0.1667, 0.1738], ["Ga", 0.3333, 0.5, 0.1738], ["Ga", 0.5, 0.8333, 0.1738], ["Ga", 0.5, 0.3333, 0.1738], ["Ga", 0.6667, 0.6667, 0.1738], ["Ga", 0.8333, 1.0, 0.1738], ["Ga", 0.6667, 0.1667, 0.1738], ["Ga", 0.8333, 0.5, 0.1738], ["Ga", 0.0, 0.8333, 0.1738], ["Ga", 1.0, 0.3333, 0.1738], ["N", 0.0, 0.5, 0.1881], ["N", 0.1667, 0.8333, 0.1881], ["N", 0.0, 0.0, 0.1881], ["N", 0.1667, 0.3333, 0.1881], ["N", 0.3333, 0.6667, 0.1881], ["N", 0.3333, 0.1667, 0.1881], ["N", 0.5, 0.5, 0.1881], ["N", 0.6667, 0.8333, 0.1881], ["N", 0.5, 0.0, 0.1881], ["N", 0.6667, 0.3333, 0.1881], ["N", 0.8333, 0.6667, 0.1881], ["N", 0.8333, 0.1667, 0.1881], ["Ga", 0.0, 0.5, 0.2317], ["Ga", 0.1667, 0.8333, 0.2317], ["Ga", 0.0, 0.0, 0.2317], ["Ga", 0.1667, 0.3333, 0.2317], ["Ga", 0.3333, 0.6667, 0.2317], ["Ga", 0.3333, 0.1667, 0.2317], ["Ga", 0.5, 0.5, 0.2317], ["Ga", 0.6667, 0.8333, 0.2317], ["Ga", 0.5, 0.0, 0.2317], ["Ga", 0.6667, 0.3333, 0.2317], ["Ga", 0.8333, 0.6667, 0.2317], ["Ga", 0.8333, 0.1667, 0.2317], ["N", 0.1667, 0.6667, 0.246], ["N", 0.3333, 1.0, 0.246], ["N", 0.1667, 0.1667, 0.246], ["N", 0.3333, 0.5, 0.246], ["N", 0.5, 0.8333, 0.246], ["N", 0.5, 0.3333, 0.246], ["N", 0.6667, 0.6667, 0.246], ["N", 0.8333, 1.0, 0.246], ["N", 0.6667, 0.1667, 0.246], ["N", 0.8333, 0.5, 0.246], ["N", 0.0, 0.8333, 0.246], ["N", 1.0, 0.3333, 0.246], ["H", 0.3333, 1.0, 0.2688], ["H", 0.1667, 0.1667, 0.2688], ["H", 0.3333, 0.5, 0.2688], ["H", 0.5, 0.8333, 0.2688], ["H", 0.6667, 0.6667, 0.2688], ["H", 0.6667, 0.1667, 0.2688], ["H", 0.8333, 0.5, 0.2688], ["H", 0.0, 0.8333, 0.2688], ["H", 1.0, 0.3333, 0.2688], ["Ta", 0.3887, 0.4015, 0.8617], ["O", 0.3184, 0.6562, 0.6692], ["O", 0.3319, 0.3091, 0.7238], ["O", 0.1457, 0.8386, 0.6679], ["O", 0.1336, 0.0276, 0.9026], ["Ta", 0.7757, 0.3956, 0.6975], ["Y", 0.3208, 0.8412, 0.9323], ["O", 0.4966, 0.5055, 0.9578], ["O", 0.1367, 0.752, 0.9013], ["O", 0.9413, 0.8448, 0.8558], ["O", 0.1345, 0.4728, 0.9117], ["O", 0.1152, 0.2477, 0.7728], ["Y", 0.8046, 0.4063, 0.8687], ["O", 0.299, 0.325, 0.9059], ["O", 0.9527, 0.8655, 0.7767], ["O", 0.2099, 0.6345, 0.7259], ["Y", 0.0903, 0.3433, 0.8253], ["O", 0.101, 0.0301, 0.711], ["O", 0.8103, 0.5874, 0.8342], ["O", 0.8262, 0.8104, 0.7149], ["O", 0.3135, 0.3732, 0.8152], ["O", 0.3483, 0.0291, 0.7216], ["O", 0.6561, 0.3437, 0.6649], ["O", 0.1512, 0.8386, 0.9587], ["O", 0.4703, 0.0243, 0.9012], ["Ta", 0.6538, 0.653, 0.6892], ["O", 0.9164, 0.4219, 0.734], ["O", 0.2951, 0.1678, 0.9584], ["O", 0.8391, 0.1663, 0.9599], ["O", 0.1757, 0.7784, 0.7761], ["O", 0.6908, 0.2604, 0.777], ["Ta", 0.988, 0.3411, 0.9343], ["Y", 0.5369, 0.7547, 0.7625], ["Y", 0.0066, 0.1658, 0.6911], ["O", 0.8063, 0.5949, 0.8942], ["Ta", 0.1071, 0.0233, 0.8595], ["O", 0.4461, 0.0295, 0.803], ["Y", 0.6452, 0.4784, 0.9309], ["O", 0.3687, 0.5227, 0.7586], ["O", 0.9945, 0.1688, 0.9165], ["Ta", 0.7166, 0.6516, 0.8625], ["O", 0.665, 0.2095, 0.7131], ["Ta", 0.3175, 0.3505, 0.7738], ["O", 0.9956, 0.0051, 0.9569], ["O", 0.893, 0.2198, 0.798], ["Ta", 0.9697, 0.2846, 0.7537], ["O", 0.1578, 0.3268, 0.958], ["O", 0.6983, 0.0328, 0.9126], ["Ta", 0.7008, 0.1383, 0.8077], ["Ta", 0.9929, 0.8381, 0.6886], ["Ta", 0.8487, 0.7229, 0.7522], ["O", 0.5404, 0.5412, 0.8905], ["Ta", 0.8221, 0.9857, 0.9343], ["O", 0.3868, 0.8593, 0.8514], ["Y", 0.6609, 0.4306, 0.797], ["O", 0.3953, 0.7227, 0.9014], ["O", 0.1421, 0.6883, 0.8292], ["O", 0.1003, 0.3432, 0.7226], ["O", 0.9334, 0.4649, 0.6709], ["Ta", 0.6252, 0.1602, 0.9262], ["O", 0.6738, 0.651, 0.7701], ["Y", 0.1908, 0.629, 0.873], ["O", 0.5083, 0.0247, 0.9578], ["Y", 0.4607, 0.105, 0.8557], ["O", 0.9846, 0.9781, 0.6632], ["Y", 0.3015, 0.4974, 0.7028], ["O", 0.6914, 0.8633, 0.9613], ["O", 0.0121, 0.7331, 0.7227], ["O", 0.7232, 0.5299, 0.712], ["O", 0.81, 0.8533, 0.9074], ["O", 0.8341, 0.1459, 0.6653], ["Y", 0.0034, 0.7624, 0.8152], ["O", 0.987, 0.4649, 0.9618], ["O", 0.8888, 0.5926, 0.7738], ["O", 0.4995, 0.8938, 0.7288], ["O", 0.3328, 0.1652, 0.6652], ["O", 0.5341, 0.6593, 0.7163], ["O", 0.8218, 0.6443, 0.9569], ["O", 0.8276, 0.3057, 0.9114], ["O", 0.5118, 0.5138, 0.666], ["O", 0.9952, 0.4291, 0.8539], ["Y", 0.5756, 0.8796, 0.8762], ["O", 0.6697, 0.8148, 0.6674], ["Ta", 0.1738, 0.1808, 0.9316], ["O", 0.1805, 0.3304, 0.6672], ["O", 0.598, 0.2839, 0.898], ["Y", 0.3555, 0.5435, 0.929], ["O", 0.8554, 0.1245, 0.7308], ["O", 0.487, 0.9694, 0.6668], ["O", 0.0565, 0.1443, 0.8447], ["O", 0.8429, 0.6938, 0.665], ["O", 0.0816, 0.4759, 0.7788], ["Ta", 0.3168, 0.8302, 0.8118], ["Y", 0.5205, 0.0874, 0.7537], ["O", 0.2747, 0.4789, 0.86], ["Y", 0.3151, 0.8218, 0.6966], ["O", 0.6412, 0.9891, 0.7812], ["Ta", 0.0725, 0.606, 0.7538], ["O", 0.6475, 0.3049, 0.9568], ["O", 0.6604, 0.0665, 0.8471], ["O", 0.3278, 0.2067, 0.8589], ["O", 0.6548, 0.2831, 0.8324], ["O", 0.3942, 0.7323, 0.7971], ["O", 0.5619, 0.4897, 0.8387], ["Ta", 0.2932, 0.1458, 0.7048], ["O", 0.6638, 0.776, 0.85], ["Y", 0.9851, 0.7877, 0.9246], ["Y", 0.6629, 0.013, 0.6949], ["O", 0.4572, 0.2989, 0.7742], ["O", 0.3314, 0.6803, 0.9603], ["O", 0.1994, 0.9606, 0.8333]]}, "structure_after_r2scan": {"lattice_angstrom": [[9.567, 5.524, 0.0], [-9.567, 5.524, 0.0], [0.0, 0.0, 44.833]], "sites_fractional": [["Ga", 0.9915, 0.4962, 0.6301], ["Ga", 0.166, 0.8346, 0.6251], ["Ga", 0.9974, 0.9998, 0.6226], ["Ga", 0.1704, 0.3369, 0.6266], ["Ga", 0.3329, 0.667, 0.6284], ["Ga", 0.3324, 0.1673, 0.624], ["Ga", 0.4996, 0.5002, 0.625], ["Ga", 0.6668, 0.8337, 0.6259], ["Ga", 0.5001, 0.9991, 0.6267], ["Ga", 0.6642, 0.3348, 0.6252], ["Ga", 0.8349, 0.6689, 0.6234], ["Ga", 0.8344, 0.1677, 0.6254], ["N", 0.1619, 0.6636, 0.614], ["N", 0.3336, 0.9996, 0.6117], ["N", 0.1659, 0.1683, 0.611], ["N", 0.3347, 0.5032, 0.6119], ["N", 0.4991, 0.8318, 0.612], ["N", 0.4981, 0.3343, 0.6109], ["N", 0.6671, 0.6674, 0.6111], ["N", 0.8304, 0.9995, 0.6105], ["N", 0.6661, 0.1677, 0.6121], ["N", 0.8329, 0.5012, 0.6114], ["N", 0.0017, 0.8343, 0.6101], ["N", 0.0018, 0.3372, 0.6128], ["Ga", 0.1656, 0.6651, 0.5693], ["Ga", 0.3337, 0.9997, 0.5679], ["Ga", 0.1669, 0.1678, 0.5676], ["Ga", 0.3334, 0.5008, 0.5684], ["Ga", 0.4995, 0.8327, 0.5685], ["Ga", 0.5002, 0.334, 0.5676], ["Ga", 0.6665, 0.667, 0.5677], ["Ga", 0.8321, 0.9998, 0.5674], ["Ga", 0.6664, 0.1664, 0.5683], ["Ga", 0.8342, 0.5, 0.568], ["Ga", 0.0006, 0.8334, 0.567], ["Ga", 0.0006, 0.3347, 0.5688], ["N", 0.0, 0.5, 0.5536], ["N", 0.1667, 0.8333, 0.5536], ["N", 0.0, 0.0, 0.5536], ["N", 0.1667, 0.3333, 0.5536], ["N", 0.3333, 0.6667, 0.5536], ["N", 0.3333, 0.1667, 0.5536], ["N", 0.5, 0.5, 0.5536], ["N", 0.6667, 0.8333, 0.5536], ["N", 0.5, 0.0, 0.5536], ["N", 0.6667, 0.3333, 0.5536], ["N", 0.8333, 0.6667, 0.5536], ["N", 0.8333, 0.1667, 0.5536], ["Ga", 0.0, 0.5, 0.51], ["Ga", 0.1667, 0.8333, 0.51], ["Ga", 0.0, 0.0, 0.51], ["Ga", 0.1667, 0.3333, 0.51], ["Ga", 0.3333, 0.6667, 0.51], ["Ga", 0.3333, 0.1667, 0.51], ["Ga", 0.5, 0.5, 0.51], ["Ga", 0.6667, 0.8333, 0.51], ["Ga", 0.5, 0.0, 0.51], ["Ga", 0.6667, 0.3333, 0.51], ["Ga", 0.8333, 0.6667, 0.51], ["Ga", 0.8333, 0.1667, 0.51], ["N", 0.1667, 0.6667, 0.4957], ["N", 0.3333, 1.0, 0.4957], ["N", 0.1667, 0.1667, 0.4957], ["N", 0.3333, 0.5, 0.4957], ["N", 0.5, 0.8333, 0.4957], ["N", 0.5, 0.3333, 0.4957], ["N", 0.6667, 0.6667, 0.4957], ["N", 0.8333, 1.0, 0.4957], ["N", 0.6667, 0.1667, 0.4957], ["N", 0.8333, 0.5, 0.4957], ["N", 0.0, 0.8333, 0.4957], ["N", 1.0, 0.3333, 0.4957], ["Ga", 0.1667, 0.6667, 0.452], ["Ga", 0.3333, 1.0, 0.452], ["Ga", 0.1667, 0.1667, 0.452], ["Ga", 0.3333, 0.5, 0.452], ["Ga", 0.5, 0.8333, 0.452], ["Ga", 0.5, 0.3333, 0.452], ["Ga", 0.6667, 0.6667, 0.452], ["Ga", 0.8333, 1.0, 0.452], ["Ga", 0.6667, 0.1667, 0.452], ["Ga", 0.8333, 0.5, 0.452], ["Ga", 0.0, 0.8333, 0.452], ["Ga", 1.0, 0.3333, 0.452], ["N", 0.0, 0.5, 0.4378], ["N", 0.1667, 0.8333, 0.4378], ["N", 0.0, 0.0, 0.4378], ["N", 0.1667, 0.3333, 0.4378], ["N", 0.3333, 0.6667, 0.4378], ["N", 0.3333, 0.1667, 0.4378], ["N", 0.5, 0.5, 0.4378], ["N", 0.6667, 0.8333, 0.4378], ["N", 0.5, 0.0, 0.4378], ["N", 0.6667, 0.3333, 0.4378], ["N", 0.8333, 0.6667, 0.4378], ["N", 0.8333, 0.1667, 0.4378], ["Ga", 0.0, 0.5, 0.3941], ["Ga", 0.1667, 0.8333, 0.3941], ["Ga", 0.0, 0.0, 0.3941], ["Ga", 0.1667, 0.3333, 0.3941], ["Ga", 0.3333, 0.6667, 0.3941], ["Ga", 0.3333, 0.1667, 0.3941], ["Ga", 0.5, 0.5, 0.3941], ["Ga", 0.6667, 0.8333, 0.3941], ["Ga", 0.5, 0.0, 0.3941], ["Ga", 0.6667, 0.3333, 0.3941], ["Ga", 0.8333, 0.6667, 0.3941], ["Ga", 0.8333, 0.1667, 0.3941], ["N", 0.1667, 0.6667, 0.3798], ["N", 0.3333, 1.0, 0.3798], ["N", 0.1667, 0.1667, 0.3798], ["N", 0.3333, 0.5, 0.3798], ["N", 0.5, 0.8333, 0.3798], ["N", 0.5, 0.3333, 0.3798], ["N", 0.6667, 0.6667, 0.3798], ["N", 0.8333, 1.0, 0.3798], ["N", 0.6667, 0.1667, 0.3798], ["N", 0.8333, 0.5, 0.3798], ["N", 0.0, 0.8333, 0.3798], ["N", 1.0, 0.3333, 0.3798], ["H", 0.3333, 1.0, 0.3571], ["H", 0.1667, 0.1667, 0.3571], ["H", 0.3333, 0.5, 0.3571], ["H", 0.5, 0.8333, 0.3571], ["H", 0.6667, 0.6667, 0.3571], ["H", 0.6667, 0.1667, 0.3571], ["H", 0.8333, 0.5, 0.3571], ["H", 0.0, 0.8333, 0.3571], ["H", 1.0, 0.3333, 0.3571], ["Ga", 0.0003, 0.4989, 0.0016], ["Ga", 0.1649, 0.8331, 0.9992], ["Ga", 0.0008, 0.9988, 0.0001], ["Ga", 0.1677, 0.3329, 0.0011], ["Ga", 0.3332, 0.6683, 0.0005], ["Ga", 0.3326, 0.1656, 0.9997], ["Ga", 0.5013, 0.5011, 0.999], ["Ga", 0.6683, 0.8343, 0.0016], ["Ga", 0.5049, 0.0036, 0.9996], ["Ga", 0.6674, 0.3287, 0.999], ["Ga", 0.8326, 0.664, 0.998], ["Ga", 0.8356, 0.1666, 0.0009], ["N", 0.1659, 0.6675, 0.0146], ["N", 0.3353, 0.0005, 0.0135], ["N", 0.1667, 0.1656, 0.0145], ["N", 0.3345, 0.5002, 0.014], ["N", 0.5017, 0.8359, 0.0144], ["N", 0.5012, 0.3324, 0.0131], ["N", 0.6678, 0.6661, 0.014], ["N", 0.837, 0.0013, 0.0151], ["N", 0.6696, 0.167, 0.0147], ["N", 0.8313, 0.4972, 0.0138], ["N", 0.9977, 0.8315, 0.0138], ["N", 0.0022, 0.3321, 0.0153], ["Ga", 0.1667, 0.6672, 0.0578], ["Ga", 0.3336, 1.0, 0.0573], ["Ga", 0.1664, 0.1663, 0.0579], ["Ga", 0.3338, 0.5002, 0.0576], ["Ga", 0.5003, 0.8341, 0.0578], ["Ga", 0.5003, 0.3333, 0.0571], ["Ga", 0.6672, 0.6663, 0.0575], ["Ga", 0.8343, 0.0005, 0.0581], ["Ga", 0.667, 0.1669, 0.058], ["Ga", 0.8326, 0.4997, 0.0574], ["Ga", 0.9993, 0.8327, 0.0574], ["Ga", 0.0003, 0.333, 0.0583], ["N", 0.0, 0.5, 0.0722], ["N", 0.1667, 0.8333, 0.0722], ["N", 0.0, 0.0, 0.0722], ["N", 0.1667, 0.3333, 0.0722], ["N", 0.3333, 0.6667, 0.0722], ["N", 0.3333, 0.1667, 0.0722], ["N", 0.5, 0.5, 0.0722], ["N", 0.6667, 0.8333, 0.0722], ["N", 0.5, 0.0, 0.0722], ["N", 0.6667, 0.3333, 0.0722], ["N", 0.8333, 0.6667, 0.0722], ["N", 0.8333, 0.1667, 0.0722], ["Ga", 0.0, 0.5, 0.1159], ["Ga", 0.1667, 0.8333, 0.1159], ["Ga", 0.0, 0.0, 0.1159], ["Ga", 0.1667, 0.3333, 0.1159], ["Ga", 0.3333, 0.6667, 0.1159], ["Ga", 0.3333, 0.1667, 0.1159], ["Ga", 0.5, 0.5, 0.1159], ["Ga", 0.6667, 0.8333, 0.1159], ["Ga", 0.5, 0.0, 0.1159], ["Ga", 0.6667, 0.3333, 0.1159], ["Ga", 0.8333, 0.6667, 0.1159], ["Ga", 0.8333, 0.1667, 0.1159], ["N", 0.1667, 0.6667, 0.1301], ["N", 0.3333, 1.0, 0.1301], ["N", 0.1667, 0.1667, 0.1301], ["N", 0.3333, 0.5, 0.1301], ["N", 0.5, 0.8333, 0.1301], ["N", 0.5, 0.3333, 0.1301], ["N", 0.6667, 0.6667, 0.1301], ["N", 0.8333, 1.0, 0.1301], ["N", 0.6667, 0.1667, 0.1301], ["N", 0.8333, 0.5, 0.1301], ["N", 0.0, 0.8333, 0.1301], ["N", 1.0, 0.3333, 0.1301], ["Ga", 0.1667, 0.6667, 0.1738], ["Ga", 0.3333, 1.0, 0.1738], ["Ga", 0.1667, 0.1667, 0.1738], ["Ga", 0.3333, 0.5, 0.1738], ["Ga", 0.5, 0.8333, 0.1738], ["Ga", 0.5, 0.3333, 0.1738], ["Ga", 0.6667, 0.6667, 0.1738], ["Ga", 0.8333, 1.0, 0.1738], ["Ga", 0.6667, 0.1667, 0.1738], ["Ga", 0.8333, 0.5, 0.1738], ["Ga", 0.0, 0.8333, 0.1738], ["Ga", 1.0, 0.3333, 0.1738], ["N", 0.0, 0.5, 0.1881], ["N", 0.1667, 0.8333, 0.1881], ["N", 0.0, 0.0, 0.1881], ["N", 0.1667, 0.3333, 0.1881], ["N", 0.3333, 0.6667, 0.1881], ["N", 0.3333, 0.1667, 0.1881], ["N", 0.5, 0.5, 0.1881], ["N", 0.6667, 0.8333, 0.1881], ["N", 0.5, 0.0, 0.1881], ["N", 0.6667, 0.3333, 0.1881], ["N", 0.8333, 0.6667, 0.1881], ["N", 0.8333, 0.1667, 0.1881], ["Ga", 0.0, 0.5, 0.2317], ["Ga", 0.1667, 0.8333, 0.2317], ["Ga", 0.0, 0.0, 0.2317], ["Ga", 0.1667, 0.3333, 0.2317], ["Ga", 0.3333, 0.6667, 0.2317], ["Ga", 0.3333, 0.1667, 0.2317], ["Ga", 0.5, 0.5, 0.2317], ["Ga", 0.6667, 0.8333, 0.2317], ["Ga", 0.5, 0.0, 0.2317], ["Ga", 0.6667, 0.3333, 0.2317], ["Ga", 0.8333, 0.6667, 0.2317], ["Ga", 0.8333, 0.1667, 0.2317], ["N", 0.1667, 0.6667, 0.246], ["N", 0.3333, 1.0, 0.246], ["N", 0.1667, 0.1667, 0.246], ["N", 0.3333, 0.5, 0.246], ["N", 0.5, 0.8333, 0.246], ["N", 0.5, 0.3333, 0.246], ["N", 0.6667, 0.6667, 0.246], ["N", 0.8333, 1.0, 0.246], ["N", 0.6667, 0.1667, 0.246], ["N", 0.8333, 0.5, 0.246], ["N", 0.0, 0.8333, 0.246], ["N", 1.0, 0.3333, 0.246], ["H", 0.3333, 1.0, 0.2688], ["H", 0.1667, 0.1667, 0.2688], ["H", 0.3333, 0.5, 0.2688], ["H", 0.5, 0.8333, 0.2688], ["H", 0.6667, 0.6667, 0.2688], ["H", 0.6667, 0.1667, 0.2688], ["H", 0.8333, 0.5, 0.2688], ["H", 0.0, 0.8333, 0.2688], ["H", 1.0, 0.3333, 0.2688], ["Ta", 0.4013, 0.4029, 0.8622], ["O", 0.3244, 0.6664, 0.6692], ["O", 0.3373, 0.3186, 0.7242], ["O", 0.1521, 0.8448, 0.6679], ["O", 0.1448, 0.0286, 0.9031], ["Ta", 0.7852, 0.4099, 0.6977], ["Y", 0.3315, 0.8426, 0.9323], ["O", 0.5046, 0.505, 0.958], ["O", 0.1468, 0.7509, 0.9014], ["O", 0.9559, 0.8509, 0.8569], ["O", 0.1454, 0.4739, 0.9114], ["O", 0.1296, 0.2647, 0.773], ["Y", 0.8221, 0.413, 0.8691], ["O", 0.3084, 0.327, 0.9064], ["O", 0.9614, 0.8757, 0.7771], ["O", 0.2258, 0.6486, 0.727], ["Y", 0.1062, 0.3466, 0.8251], ["O", 0.1124, 0.0391, 0.7111], ["O", 0.8237, 0.5932, 0.8349], ["O", 0.8352, 0.8213, 0.7149], ["O", 0.3289, 0.3699, 0.8154], ["O", 0.3607, 0.0429, 0.7219], ["O", 0.6632, 0.3561, 0.6653], ["O", 0.1605, 0.8383, 0.9588], ["O", 0.4833, 0.0269, 0.9019], ["Ta", 0.6604, 0.6651, 0.6896], ["O", 0.9272, 0.4366, 0.7335], ["O", 0.3021, 0.1679, 0.9588], ["O", 0.8403, 0.1659, 0.9594], ["O", 0.1833, 0.7893, 0.7767], ["O", 0.7115, 0.2725, 0.7775], ["Ta", 0.0002, 0.3426, 0.9343], ["Y", 0.5445, 0.7677, 0.7632], ["Y", 0.0154, 0.1748, 0.6921], ["O", 0.8178, 0.5961, 0.8949], ["Ta", 0.1232, 0.0293, 0.8596], ["O", 0.4619, 0.0438, 0.8042], ["Y", 0.6551, 0.4789, 0.9313], ["O", 0.3843, 0.5318, 0.7613], ["O", 0.0022, 0.1676, 0.917], ["Ta", 0.7292, 0.6557, 0.8635], ["O", 0.6749, 0.2257, 0.7138], ["Ta", 0.3316, 0.3564, 0.7735], ["O", 0.0026, 0.0057, 0.9573], ["O", 0.908, 0.2252, 0.7982], ["Ta", 0.9795, 0.2995, 0.754], ["O", 0.1625, 0.3247, 0.9584], ["O", 0.7084, 0.0314, 0.9125], ["Ta", 0.7165, 0.1462, 0.8081], ["Ta", 0.0014, 0.8481, 0.6888], ["Ta", 0.8561, 0.7338, 0.7527], ["O", 0.5511, 0.5425, 0.8911], ["Ta", 0.8307, 0.9833, 0.9344], ["O", 0.3989, 0.8704, 0.8521], ["Y", 0.6757, 0.4386, 0.7977], ["O", 0.4072, 0.7264, 0.9012], ["O", 0.1525, 0.6992, 0.8301], ["O", 0.1097, 0.3561, 0.7229], ["O", 0.9415, 0.4751, 0.6708], ["Ta", 0.6394, 0.1612, 0.9268], ["O", 0.6832, 0.6648, 0.7707], ["Y", 0.2039, 0.6325, 0.8727], ["O", 0.5189, 0.0248, 0.9581], ["Y", 0.4829, 0.117, 0.8572], ["O", 0.9931, 0.9881, 0.6635], ["Y", 0.3094, 0.508, 0.7024], ["O", 0.6994, 0.8628, 0.9615], ["O", 0.0223, 0.7446, 0.723], ["O", 0.7306, 0.5418, 0.7126], ["O", 0.8173, 0.8492, 0.9077], ["O", 0.8432, 0.1547, 0.6659], ["Y", 0.0122, 0.7701, 0.8151], ["O", 0.9967, 0.4656, 0.9617], ["O", 0.8975, 0.6038, 0.7739], ["O", 0.5087, 0.909, 0.7296], ["O", 0.3379, 0.1717, 0.6649], ["O", 0.5406, 0.6705, 0.7169], ["O", 0.8301, 0.6454, 0.9572], ["O", 0.8402, 0.3067, 0.9112], ["O", 0.5177, 0.5244, 0.6666], ["O", 0.0111, 0.4335, 0.8535], ["Y", 0.5863, 0.884, 0.8759], ["O", 0.6755, 0.824, 0.6676], ["Ta", 0.1829, 0.181, 0.9317], ["O", 0.1871, 0.3384, 0.6674], ["O", 0.6129, 0.2861, 0.898], ["Y", 0.3674, 0.5467, 0.9287], ["O", 0.8646, 0.1378, 0.7313], ["O", 0.4962, 0.9806, 0.6672], ["O", 0.0709, 0.1504, 0.8458], ["O", 0.8496, 0.7028, 0.6653], ["O", 0.0858, 0.4873, 0.7787], ["Ta", 0.3256, 0.8443, 0.8128], ["Y", 0.5294, 0.1059, 0.7554], ["O", 0.2908, 0.4836, 0.8596], ["Y", 0.3259, 0.8342, 0.6972], ["O", 0.6529, 0.9975, 0.7816], ["Ta", 0.0831, 0.6208, 0.7536], ["O", 0.657, 0.3057, 0.957], ["O", 0.6766, 0.0745, 0.8475], ["O", 0.3409, 0.2071, 0.8603], ["O", 0.6727, 0.2912, 0.8326], ["O", 0.4034, 0.7473, 0.7977], ["O", 0.5757, 0.4916, 0.8399], ["Ta", 0.304, 0.157, 0.7048], ["O", 0.6751, 0.7779, 0.8506], ["Y", 0.9956, 0.7868, 0.9247], ["Y", 0.6715, 0.0298, 0.6962], ["O", 0.4738, 0.3037, 0.7727], ["O", 0.3391, 0.6797, 0.9602], ["O", 0.2098, 0.9672, 0.8317]]}, "definitions": "The barrier for holes is the channel's valence edge less the insulator's, and that for electrons is the insulator's conduction edge less the channel's. By our own rule, the glass's valence edge passes over one filled level for every 20 anions, which in oxides usually puts it 0.2 to 0.7 eV under the highest, and with nitrogen can put it further. Its conduction edge passes over up to as many empty levels that are spread over fewer than ten atoms.", "run_times": ["r²SCAN and HSE06 on the channel's crystal (4 atoms): 11 s on 16 vCPUs (Intel Xeon).", "melt, quench and vibrations of the glass with PET-MAD, 6 runs (96 atoms): 1,339 to 1,531 s each on 4 vCPUs (AMD EPYC).", "r²SCAN relaxation of the glass in the DFT code, 6 runs (96 atoms): 94 to 526 s each on 16 vCPUs (AMD EPYC, Intel Xeon).", "levels of the glass in the DFT code, once with HSE06 and twice with dielectric-dependent PBE0, 6 runs (96 atoms): 187 to 313 s each on 16 vCPUs (AMD EPYC, Intel Xeon).", "melt and quench of the insulator on the channel with PET-MAD, 10 runs (279 atoms): 1,312 to 1,697 s each on 16 vCPUs (AMD EPYC).", "r²SCAN relaxation of the stack in the DFT code, 10 runs (369 atoms): 405 to 625 s each on 16 vCPUs (AMD EPYC)."]}